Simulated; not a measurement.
{"formula": "Ba6RhPt2", "space_group": "Pnnm", "property": "Bader charges", "method": {"name": "r²SCAN, with Bader's analysis of the density", "program": "our DFT code", "known_error": "In our tests on over 100 crystals, our DFT code's and VASP's mean charges of an element differed by 0.01 e in the median, and by about 0.3 e at most, in perchlorates, where our DFT code's match a calculation with all the electrons."}, "notes": ["Sites are numbered by element in the order of the structure's list, and are given only where an element's atoms differ by 0.05 e or more.", "A Bader charge is not an oxidation state: in a salt it's usually smaller, and in an alloy it also counts how the atoms share the space.", "Our own script averages the atoms' charges, and gives any maximum of the density on a bond between two like atoms of a non-metal or metalloid to those atoms.", "Electrons between the atoms, as in an electride, count as an atom's unless the density has a maximum there.", "The values leave out spin–orbit coupling."], "structure": {"cell": {"a": 7.475, "b": 7.839, "c": 13.291}, "sites": [["Ba", "4g", 0.212, 0.3268, 0], ["Ba", "8h", 0.2365, 0.833, 0.1643], ["Rh", "2a", 0, 0, 0], ["Pt", "4f", 0, 0.5, 0.1788]], "relaxed_in": "r²SCAN", "starting_structure": "a calculated one from the Alexandria database"}, "values": {"mean_charges_e": {"Ba": 0.9, "Rh": -1.86, "Pt": -1.77}, "charges_of_unlike_sites_e": {"Ba1": 0.86, "Ba2": 0.92}, "mean_basin_volumes_Å3": {"Ba": 42.1, "Rh": 44.3, "Pt": 46.3}}, "ground_state": {"method": "r²SCAN", "program": "our DFT code", "energy_above_hull_meV_per_atom": 15, "magnetic_order": "none"}, "run_times": {"this_property": ["Our DFT code, r²SCAN single point with Bader charges (18 atoms, 120 k-points): 27 s on 16 vCPUs (AMD EPYC)."]}}